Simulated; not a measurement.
{"formula": "SrIn2As2", "space_group": "P6_3/mmc", "property": "the elastic constants, and the bulk, shear and Young's moduli", "method": {"name": "small strains, starting from the crystal as relaxed in r²SCAN", "program": "our DFT code", "run_in": "r²SCAN", "as_run": ["Our DFT code strained the relaxed crystal, in r²SCAN."], "in_general": "The cell is strained slightly along each independent direction, its atoms are relaxed, and the elastic constants are read from the stresses, in the ground state's own method and magnetic order. The moduli are Hill's means for a dense polycrystal at 0 K. They say how a perfect crystal gives at first, and nothing of when it yields or breaks. Our DFT code, VASP or ABINIT gives the forces and stresses, and our own scripts fit the constants to them. Outside our DFT code they also relax the atoms, and they correct VASP's stress for its cutoff."}, "notes": ["Our DFT code strained the relaxed crystal, in r²SCAN."], "caution": "Some of these results are doubtful; see the notes after them.", "structure": {"cell": {"a": 4.251, "c": 18.219}, "sites": [["Sr", "2a", 0, 0, 0], ["In", "4f", "1/3", "2/3", 0.1733], ["As", "4f", "1/3", "2/3", 0.6089]], "relaxed_in": "r²SCAN", "starting_structure": "a calculated one from the Materials Project"}, "values": {"bulk_modulus_in_GPa": 50, "shear_modulus_in_GPa": 33, "Young's_modulus_in_GPa": 81}, "notes_on_the_results": {"notes": ["Elastic constants in GPa (atoms relaxed under strains of about 2%, x along a and y in the plane of a and b): C₁₁ = 96.1, C₁₂ = 27.1, C₁₃ = 27.9, C₃₃ = 95.0, C₄₄ = 30.9.", "A polycrystal, by Hill's mean: bulk modulus 50.3 GPa, shear modulus 32.8 GPa, Young's modulus 80.9 GPa, Poisson's ratio 0.23.", "A strain moves atoms by up to 0.07 Å, so a constant may depend on the strain's size."]}, "run_times": {"this_calculation": ["Our DFT code, r²SCAN relaxation in a fixed cell for the elastic constants, 5 runs (10 atoms, 1,024 k-points): from 24 s (3 steps) to 3.2 min (5 steps) on 16 vCPUs, summing to 7.9 min.", "Our DFT code, r²SCAN single point for the elastic constants (10 atoms, 1,024 k-points): 20 s on 16 vCPUs (Intel Xeon).", "Together these used 2.2 vCPU-hours."]}}